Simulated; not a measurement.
{"layers_of": "F", "formula": "F", "series": "Only the coverage changes.", "face": "Ni(111)", "about": "Part of a network of reactions for the thermal atomic layer deposition of Ni on itself. The slab was cut from the crystal at rev-vdW-DF2's lattice (a = 3.497 Å), and is 6.1 Å thick, with its lowest 50% of atoms held. It's a magnet in rev-vdW-DF2, with up to 0.7 μB on an atom, and the learned potentials that proposed its structures take no spin. In rev-vdW-DF2's tests of this slab with Cl, CO and an adatom, a finer k-mesh than the energies' moved an energy of adsorption by up to 0.01 eV (0.8%), a wider cell (where the site was the same) by 0.007 eV (0.4%), and more held layers by 0.01 eV (0.6%), where the percentages are of those energies' mean size. r²SCAN+rVV10 makes the clean slab a stronger magnet than rev-vdW-DF2 does (0.81 μB an atom against 0.65), and can stand apart on it: counted from CH₄ and H₂, it puts a C atom 0.48 eV higher, against at most 0.13 on the pure metals without spin.", "method": "Plane-wave PAW DFT in our DFT code. rev-vdW-DF2 made the structures and vibrations, from starts that learned potentials proposed, and r²SCAN+rVV10, optB88-vdW and RPBE are single points on those structures. optB88-vdW is close kin to rev-vdW-DF2, so their agreement shows little. RPBE has no dispersion, so it binds large fragments too weakly, to the slab and to each other. A star marks what is adsorbed. Energies are electronic, with no zero-point energy unless they say so. PET-MAD ran with D3 dispersion. The slab is Ni64, with its lowest 32 atoms held, in a cell of 0.85 nm² by 20 Å, with a dipole correction. Its k-mesh is 2×2 shifted for structures and 3×3 shifted for energies, which are extrapolated from a Gaussian smearing of 0.2 eV. Each energy had a search for lower electronic states. rev-vdW-DF2's also tested for a magnet, and the other methods have spin only where it found one. Each layer is the lowest that was found with every copy whole and touching the slab, and with no atom of the slab over about 1.8 Å from its site. It has to repeat with the cell, so an order that doesn't fit is missed. Copies may not come within bonding distance, of about 1.25 single bonds, except by metal, Si or B atoms, or as bare P. Nothing here tests a layer against breaking up, or against a compound of the film.", "known_errors": ["Against 9 binding energies of H, O and small molecules on Ru, Rh and Ir, derived from measurements, the mean absolute error was 0.33 eV (29% of the mean size) in rev-vdW-DF2, 0.49 (43%) in r²SCAN+rVV10, 0.33 (29%) in optB88-vdW and 0.29 (25%) in RPBE. In rev-vdW-DF2, all of them were too strong. RPBE's error is mostly that of NH₃ and two alkanes, which it binds too weakly or not at all. In rev-vdW-DF2, 7 differences between them of over 0.2 eV (0.61 on average) were 25% off, and 100% had the right sign. So rev-vdW-DF2 missed our pass mark (0.2 eV and 25%, with differences under 50% off and 85% right in sign). Trends between faces are barely tested. No measured case had a halogen, a precursor or a large ligand, or was on Mo or a compound.", "Against the 7 densest layers seen in vacuum on Ru and Rh, the mean absolute error was 0.10 of a layer (17% of the mean size) in rev-vdW-DF2, 0.14 (23%) in r²SCAN+rVV10, 0.10 (17%) in optB88-vdW and 0.08 (14%) in RPBE. Ours end where one more molecule binds by under 30 kT, partly at assumed temperatures, and Cl's and Br's were 56% and 31% too dense in rev-vdW-DF2, though slow sticking may limit the measured ones. Against 2 measured falls of binding with coverage on Ru, the mean absolute error was 0.18 eV (41% of the mean size) in rev-vdW-DF2, 0.15 (34%) in r²SCAN+rVV10, 0.18 (40%) in optB88-vdW and 0.07 (16%) in RPBE. So rev-vdW-DF2 met our pass mark (20% in the layers, and 0.2 eV and 50% in the falls). No measured case was of a large ligand, or on Mo or a compound.", "For 42 random fragments and faces, a search twice as long from another seed differed by 0.010 eV a copy on average over 216 counts (4% of their mean change with coverage), and 0.24 at worst, where no atom of the slab had moved by over 0.8 Å. Where one had, it was 0.037 eV a copy on average over 69 counts (11% of their mean change with coverage), and 0.23 at worst.", "In 54 random cases with no spin in the narrower cells, VASP's r²SCAN+rVV10 gave the changes in a copy's mean energy with coverage within 0.011 eV of this program's on average (2.4% of their mean size), and 0.05 eV at worst."], "search": "At each count the learned potential PET-MAD began 64 to 80 relaxations, of ordered and random arrangements and of changes to the lowest. Another learned potential also ranked the lowest, with short anneals. DFT relaxed up to 4 of each count, and a lower one may exist.", "reaction": "½ F2(g) → F*", "how_to_read": "A further copy's energy is the mean for those added since the row before. Structures have z from the clean slab's highest atom. Only the last listed copy vibrates, with everything else still, and it needn't be a typical one.", "clean_face_in_rev-vdW-DF2": {"sides_Å": [[9.89, 0.0], [-4.95, 8.57]], "repeats_of_its_smallest_cell": 16, "work_function_eV": 5.33, "highest_atoms_Å": "Ni 1.24 0.71 -2.00; Ni 0.00 2.85 -2.00; Ni -1.23 5.00 -2.00; Ni -2.47 7.14 -2.00; Ni 3.71 0.71 -2.00; Ni 2.48 2.85 -2.00; Ni 1.24 4.99 -2.00; Ni 0.00 7.14 -2.00; Ni 6.18 0.71 -2.00; Ni 4.95 2.85 -2.00; Ni 3.71 4.99 -2.00; Ni 2.48 7.14 -2.00; Ni 8.66 0.71 -2.00; Ni 7.42 2.85 -2.00; Ni 6.18 4.99 -2.00; Ni 4.95 7.14 -2.00; Ni 0.00 0.00 0.00; Ni -1.23 2.14 0.00; Ni -2.47 4.28 0.00; Ni -3.71 6.42 0.00; Ni 2.47 0.00 0.00; Ni 1.24 2.14 0.00; Ni 0.00 4.28 0.00; Ni -1.23 6.42 0.00; Ni 4.95 0.00 0.00; Ni 3.71 2.14 0.00; Ni 2.47 4.28 0.00; Ni 1.24 6.42 0.00; Ni 7.42 0.00 0.00; Ni 6.18 2.14 0.00; Ni 4.95 4.28 0.00; Ni 3.71 6.42 0.00"}, "layers": [{"copies": 1, "per_nm²": 1.2, "each_further_copy_eV": {"rev-vdW-DF2": -2.94, "r²SCAN+rVV10": -3.49, "optB88-vdW": -2.99, "RPBE": -2.6, "range": "0.89 eV, 30% of their mean size (0.55 eV without RPBE)", "signs": "agree"}, "in_rev-vdW-DF2": {"copies_by_their_bonds": {"F to 3 Ni": 1}, "bonds_to_the_slab_Å": {"F–Ni": "2.04"}, "mean_bader_charge_e": -0.66, "work_function_eV": 5.47, "moment_of_the_cell_μB": {"clean": 41.45, "with_it": 41.88}, "largest_move_of_a_slab_atom_Å": 0.07, "the_last_copy's_wavenumbers_cm-1": "171 174 336", "structure_Å": "F 3.71 3.57 1.44"}}, {"copies": 4, "per_nm²": 4.7, "each_further_copy_eV": {"rev-vdW-DF2": -2.91, "r²SCAN+rVV10": -3.57, "optB88-vdW": -2.97, "RPBE": -2.58, "range": "0.99 eV, 33% of their mean size (0.66 eV without RPBE)", "signs": "agree"}, "mean_of_all_copies_eV": {"rev-vdW-DF2": -2.92, "r²SCAN+rVV10": -3.55, "optB88-vdW": -2.98, "RPBE": -2.59}, "in_rev-vdW-DF2": {"copies_by_their_bonds": {"F to 3 Ni": 4}, "bonds_to_the_slab_Å": {"F–Ni": "2.03 to 2.04"}, "to_the_nearest_other_copy_Å": "4.94", "mean_bader_charge_e": -0.65, "work_function_eV": 5.92, "moment_of_the_cell_μB": {"clean": 41.45, "with_it": 43.2}, "largest_move_of_a_slab_atom_Å": 0.08, "the_last_copy's_wavenumbers_cm-1": "171 175 344", "structure_Å": "F 7.42 1.42 1.46; F 0.00 5.71 1.46; F 4.95 5.71 1.46; F 2.47 1.43 1.46"}}, {"copies": 6, "per_nm²": 7.1, "each_further_copy_eV": {"rev-vdW-DF2": -2.73, "r²SCAN+rVV10": -3.2, "optB88-vdW": -2.77, "RPBE": -2.37, "range": "0.83 eV, 30% of their mean size (0.47 eV without RPBE)", "signs": "agree"}, "mean_of_all_copies_eV": {"rev-vdW-DF2": -2.85, "r²SCAN+rVV10": -3.43, "optB88-vdW": -2.91, "RPBE": -2.51}, "in_rev-vdW-DF2": {"copies_by_their_bonds": {"F to 3 Ni": 6}, "bonds_to_the_slab_Å": {"F–Ni": "1.97 to 2.19"}, "to_the_nearest_other_copy_Å": "2.83 to 3.57", "mean_bader_charge_e": -0.63, "work_function_eV": 6.4, "moment_of_the_cell_μB": {"clean": 41.45, "with_it": 44.17}, "largest_move_of_a_slab_atom_Å": 0.05, "the_last_copy's_wavenumbers_cm-1": "130 144 351", "structure_Å": "F -3.52 7.72 1.45; F 3.89 3.44 1.45; F 2.45 5.87 1.44; F -0.02 1.59 1.44; F -1.22 4.98 1.47; F 6.19 0.70 1.47"}}, {"copies": 8, "per_nm²": 9.4, "each_further_copy_eV": {"rev-vdW-DF2": -2.55, "r²SCAN+rVV10": -3.11, "optB88-vdW": -2.6, "RPBE": -2.17, "range": "0.94 eV, 36% of their mean size (0.56 eV without RPBE)", "signs": "agree"}, "mean_of_all_copies_eV": {"rev-vdW-DF2": -2.78, "r²SCAN+rVV10": -3.35, "optB88-vdW": -2.83, "RPBE": -2.43}, "in_rev-vdW-DF2": {"copies_by_their_bonds": {"F to 3 Ni": 4, "F to 2 Ni": 4}, "bonds_to_the_slab_Å": {"F–Ni": "1.92 to 2.22"}, "to_the_nearest_other_copy_Å": "2.79 to 2.95", "mean_bader_charge_e": -0.61, "work_function_eV": 7.02, "moment_of_the_cell_μB": {"clean": 41.45, "with_it": 45.17}, "largest_move_of_a_slab_atom_Å": 0.1, "the_last_copy_is_bonded": "F to 3 Ni", "the_last_copy's_wavenumbers_cm-1": "172 240 385", "structure_Å": "F -2.18 1.28 1.44; F -5.57 7.47 1.52; F 3.53 3.72 1.44; F -2.54 6.50 1.53; F -0.08 9.77 1.43; F 0.24 5.57 1.46; F 1.92 1.13 1.51; F 6.32 3.75 1.42"}}, {"copies": 10, "per_nm²": 11.8, "each_further_copy_eV": {"rev-vdW-DF2": -2.24, "r²SCAN+rVV10": -3.04, "optB88-vdW": -2.3, "RPBE": -1.82, "range": "1.22 eV, 52% of their mean size (0.80 eV without RPBE)", "signs": "agree"}, "mean_of_all_copies_eV": {"rev-vdW-DF2": -2.67, "r²SCAN+rVV10": -3.29, "optB88-vdW": -2.72, "RPBE": -2.3}, "in_rev-vdW-DF2": {"copies_by_their_bonds": {"F to 3 Ni": 7, "F to 2 Ni": 3}, "bonds_to_the_slab_Å": {"F–Ni": "1.90 to 2.17"}, "to_the_nearest_other_copy_Å": "2.55 to 2.81", "mean_bader_charge_e": -0.6, "work_function_eV": 7.37, "moment_of_the_cell_μB": {"clean": 41.45, "with_it": 46.56}, "largest_move_of_a_slab_atom_Å": 0.14, "the_last_copy_is_bonded": "F to 3 Ni", "the_last_copy's_wavenumbers_cm-1": "177 259 399", "structure_Å": "F 2.93 3.36 1.53; F 4.96 1.53 1.41; F 0.39 5.33 1.50; F 7.45 -1.37 1.51; F 0.19 2.23 1.53; F 3.77 -0.74 1.40; F 1.07 -0.55 1.42; F -2.41 5.42 1.44; F -2.39 1.43 1.41; F 4.77 5.48 1.44"}}, {"copies": 12, "per_nm²": 14.2, "each_further_copy_eV": {"rev-vdW-DF2": -1.94, "r²SCAN+rVV10": -2.31, "optB88-vdW": -2.0, "RPBE": -1.6, "range": "0.71 eV, 36% of their mean size (0.37 eV without RPBE)", "signs": "agree"}, "mean_of_all_copies_eV": {"rev-vdW-DF2": -2.55, "r²SCAN+rVV10": -3.13, "optB88-vdW": -2.6, "RPBE": -2.19}, "in_rev-vdW-DF2": {"copies_by_their_bonds": {"F to 3 Ni": 8, "F to 1 Ni": 4}, "bonds_to_the_slab_Å": {"F–Ni": "1.77 to 1.98"}, "to_the_nearest_other_copy_Å": "2.85 to 2.86", "mean_bader_charge_e": -0.56, "work_function_eV": 8.18, "moment_of_the_cell_μB": {"clean": 41.45, "with_it": 47.99}, "largest_move_of_a_slab_atom_Å": 0.08, "the_last_copy_is_bonded": "F to 3 Ni", "the_last_copy's_wavenumbers_cm-1": "245 246 403", "structure_Å": "F 7.43 2.85 1.45; F 4.95 7.13 1.46; F -2.46 8.56 1.69; F 0.01 4.28 1.69; F 4.95 4.28 1.69; F 4.95 1.42 1.41; F 2.48 5.71 1.41; F 0.01 1.42 1.41; F 2.48 2.85 1.46; F 2.48 8.56 1.69; F -2.47 5.71 1.41; F 0.01 7.13 1.46"}}, {"copies": 14, "per_nm²": 16.5, "each_further_copy_eV": {"rev-vdW-DF2": -1.14, "r²SCAN+rVV10": -3.02, "optB88-vdW": -1.2, "RPBE": -0.41, "range": "2.61 eV, 181% of their mean size (1.88 eV without RPBE)", "signs": "agree"}, "mean_of_all_copies_eV": {"rev-vdW-DF2": -2.35, "r²SCAN+rVV10": -3.11, "optB88-vdW": -2.4, "RPBE": -1.93}, "in_rev-vdW-DF2": {"copies_by_their_bonds": {"F to 3 Ni": 14}, "bonds_to_the_slab_Å": {"F–Ni": "1.91 to 2.04"}, "to_the_nearest_other_copy_Å": "2.39 to 2.66", "mean_bader_charge_e": -0.57, "work_function_eV": 7.77, "moment_of_the_cell_μB": {"clean": 41.45, "with_it": 49.84}, "largest_move_of_a_slab_atom_Å": 0.08, "the_last_copy's_wavenumbers_cm-1": "282 363 378", "structure_Å": "F -3.72 7.84 1.39; F -0.05 5.63 1.39; F -2.47 5.51 1.40; F -0.17 1.53 1.40; F 8.61 -0.63 1.39; F 3.80 3.56 1.39; F 5.11 1.53 1.40; F 2.47 5.71 1.44; F -1.22 7.84 1.39; F 1.14 3.56 1.39; F 5.00 5.63 1.39; F 7.42 2.86 1.47; F 2.47 1.44 1.39; F 1.28 7.93 1.39"}}, {"copies": 16, "per_nm²": 18.9, "each_further_copy_eV": {"rev-vdW-DF2": -1.08, "r²SCAN+rVV10": -2.26, "optB88-vdW": -1.15, "RPBE": -0.52, "range": "1.74 eV, 139% of their mean size (1.18 eV without RPBE)", "signs": "agree"}, "mean_of_all_copies_eV": {"rev-vdW-DF2": -2.19, "r²SCAN+rVV10": -3.0, "optB88-vdW": -2.25, "RPBE": -1.76}, "in_rev-vdW-DF2": {"copies_by_their_bonds": {"F to 3 Ni": 16}, "bonds_to_the_slab_Å": {"F–Ni": "1.97"}, "to_the_nearest_other_copy_Å": "2.47", "mean_bader_charge_e": -0.56, "work_function_eV": 7.96, "moment_of_the_cell_μB": {"clean": 41.45, "with_it": 51.54}, "largest_move_of_a_slab_atom_Å": 0.03, "the_last_copy's_wavenumbers_cm-1": "348 348 377", "structure_Å": "F 3.71 3.57 1.39; F 7.42 1.43 1.39; F -1.24 3.57 1.39; F 4.94 5.71 1.39; F -2.47 5.71 1.39; F 1.24 7.85 1.39; F 2.47 1.43 1.39; F 0.00 1.43 1.39; F 2.47 5.71 1.39; F 3.71 7.85 1.39; F 1.24 3.57 1.39; F -3.71 7.85 1.39; F 0.00 5.71 1.39; F 4.95 1.43 1.39; F 6.18 3.57 1.39; F -1.24 7.85 1.39"}}], "denser_layers": "With 17 copies DFT's relaxations left no such layer: one of the slab's atoms left its site (1 start). So the last row is where the search ended, and a real layer may saturate before or after it.", "whether_the_methods_agree_on_further_copies": {"margin_eV": 0.05, "on_each_member's_sign": {"agree": 8, "disagree": 0}, "on_each_pair's_order": {"agree": 24, "disagree": 2, "too_close_to_tell": 2}}, "doubts": ["Some of these results are doubtful; see the notes after them."], "notes_on_the_results": {"doubts": ["The layer of 4 changes the cell's moment by +1.8 μB in rev-vdW-DF2, but by -1.0 in r²SCAN+rVV10, so their magnetic states may differ.", "The layer of 6 changes the cell's moment by +2.7 μB in rev-vdW-DF2, but by +0.4 in r²SCAN+rVV10, so their magnetic states may differ.", "The layer of 8 changes the cell's moment by +3.7 μB in rev-vdW-DF2, but by +1.1 in r²SCAN+rVV10, so their magnetic states may differ.", "The layer of 10 changes the cell's moment by +5.1 μB in rev-vdW-DF2, but by +2.5 in r²SCAN+rVV10, so their magnetic states may differ.", "The layer of 12 changes the cell's moment by +6.5 μB in rev-vdW-DF2, but by +3.8 in r²SCAN+rVV10, so their magnetic states may differ.", "The layer of 14 changes the cell's moment by +8.4 μB in rev-vdW-DF2, but by +5.7 in r²SCAN+rVV10, so their magnetic states may differ.", "The layer of 16 changes the cell's moment by +10.1 μB in rev-vdW-DF2, but by +7.6 in r²SCAN+rVV10, so their magnetic states may differ."]}, "run_times": ["a search for a fragment's layers with the learned potential PET-MAD (84 atoms): 2,950 s on 16 vCPUs (Intel Xeon).", "anneals by molecular dynamics, and relaxations with a learned potential, and not DFT, 9 runs (65 to 81 atoms): 78 to 149 s each on one shared H100.", "relaxations with a learned potential, and not DFT, 9 runs (65 to 81 atoms): 1 to 4 s each on one shared H100.", "rev-vdW-DF2 relaxation of a slab in our DFT code, 33 runs (64 to 81 atoms): 66 to 1,969 s each on 16 vCPUs (AMD EPYC, Intel Xeon).", "rev-vdW-DF2 single point on a slab in our DFT code, with a search for lower electronic states, 10 runs (64 to 80 atoms): 79 to 786 s each on 16 vCPUs (AMD EPYC, Intel Xeon).", "r²SCAN+rVV10 single point on a slab in our DFT code, with a search for lower electronic states, 9 runs (64 to 80 atoms): 303 to 1,337 s each on 16 vCPUs (AMD EPYC, Intel Xeon).", "optB88-vdW single point on a slab in our DFT code, with a search for lower electronic states, 9 runs (64 to 80 atoms): 125 to 241 s each on 16 vCPUs (AMD EPYC, Intel Xeon).", "RPBE single point on a slab in our DFT code, with a search for lower electronic states, 9 runs (64 to 80 atoms): 104 to 308 s each on 16 vCPUs (AMD EPYC, Intel Xeon).", "rev-vdW-DF2 force constants of an adsorbate by finite differences in our DFT code, 8 runs (65 to 80 atoms): 89 to 452 s each on 16 vCPUs (AMD EPYC, Intel Xeon)."]}